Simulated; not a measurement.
{"formula": "Sc2IrAgC", "space_group": "P4/mmm", "property": "optical response and colour of a metal", "method": {"name": "r²SCAN", "program": "dft", "known_error": "In our tests on 21 metals, its reflectance near 633 nm missed the measured one by 4 percentage points in the median, but by 19 to 28 in copper, TiN and AuAl₂, and in an earlier test by 38 in VN."}, "notes": ["The spectrum is that of independent particles, without local fields or spin–orbit coupling. The free electrons' damping isn't calculated, but taken as 0.1 eV. The transitions between bands are smeared by 0.1 eV, and their lifetimes, which would smooth peaks and dips, are left out.", "A reflectance is a flat surface's at normal incidence, and the colour is that of its mirror reflection in daylight. They and ε are means over polarisations. The film is free-standing and has that mean ε, and the sunlight is AM1.5G. The sphere is far smaller than the wavelength, and a value for a range is a mean over photon energy.", "r²SCAN puts the filled d bands of Ag too high, so any transitions from them begin too low, in a true metal by some tenths of an eV.", "The lowest plasmon is taken as the first energy at which ε₁ rises through zero with an ε₂ under 2, or under 5 if that zero is sharp. The strongest peak of energy loss can lie far higher. Over 8 eV ε₁ often grazes zero, so the plasmon can be many eV wide, and another zero could have counted. Its energy hasn't been tested against measurement."], "structure": {"cell": {"a": 4.614, "c": 3.842}, "sites": [["Sc", "2e", 0, 0.5, 0.5], ["Ir", "1a", 0, 0, 0], ["Ag", "1c", 0.5, 0.5, 0], ["C", "1b", 0, 0, 0.5]], "relaxed_in": "r²SCAN", "starting_structure": "a calculated one from the Alexandria database"}, "values": {"unscreened_plasma_energy_of_free_electrons_eV": 3.38, "least_unscreened_plasma_energy_over_polarisations_eV": 3.29, "polarisation_of_plasmon_and_onset": "none, as they are those of the mean ε", "lowest_plasmon_eV": 13.5, "interband_onset_eV": null, "reflectance_percent": {"450 nm": 39, "550 nm": 50, "633 nm": 49, "650 nm": 49}, "permittivity_at_633_nm": {"ε1": 1.6, "ε2": 17}, "interband_ε2": {"0.5 eV": 36, "0.75 eV": 44, "1 eV": 29, "1.25 eV": 22, "1.5 eV": 17, "2 eV": 17, "3 eV": 8.4, "5 eV": 7.8}, "colour_CIELAB": {"L*": 75, "a*": -2, "b*": 10, "C*": 10}, "sunlight_absorbed_by_an_opaque_piece_percent": 49, "daylight_through_a_10_nm_film_percent": 31, "width_of_hyperbolic_range_eV": 0.0, "absorption_of_a_small_sphere_in_water_um2_per_um3": {"400 to 700 nm": 20, "700 to 1350 nm": 6.5}, "mean_interband_ε2_from_800_to_2500_nm": 30}, "ground_state": {"method": "r²SCAN", "program": "dft", "energy_above_hull_meV_per_atom": 90, "magnetic_order": "none"}, "notes_on_the_results": {"notes": ["The free electrons' plasma energy is 3.38 eV (3.4 across c and 3.3 along c). The mean ε₁ first rises through zero at 0.47 eV, but with an ε₂ of 45 that is too damped to count as a plasmon. The lowest zero that is sharp, or has little loss, is the plasmon at 13.50 eV.", "Up to 8 eV, the mean ε₂ of the transitions between bands has local peaks of 45 at 0.7 eV and 10 at 5.4 eV. It is already over 1 at 0.3 eV, the lowest energy that is looked at, so no onset is given. A clear window, in which it stays under 1 just above the plasmon, is looked for only where the plasmon lies under 5 eV.", "At 633 nm, depending on the polarisation, it reflects 48% across c and 52% along c, a contrast of 4 points.", "Between 0.5 and 5 eV, a small sphere of it in water absorbs with its most prominent peak at 4.58 eV, where its cross-section for each volume is 45 μm² per μm³ and ε is 1.3 + 6.8i for the polarisation that absorbs most. The sphere's plasmon needs ε₁ near −3.5 and a small ε₂.", "From 5.54 eV to 6.49 eV, ε₁ is negative for one polarisation and positive for another, and that is the widest of several such stretches. But to count as hyperbolic it has to be larger in size than ε₂ in both, and no such range is 0.05 eV wide. Within that stretch it comes nearest at 5.89 eV, where ε is 1.7 + 8.0i across c and −2.8 + 13i along c."]}, "run_times": {"this_property": ["r²SCAN single point with independent-particle optics (5 atoms, 686 k-points, 74 bands, k·p interpolation between the k-points): 41 s on 4 vCPUs (AMD EPYC)."]}}